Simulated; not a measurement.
{"step": "CHCHCHCHCH* → CHCHCH* + C2H2*", "face": "RhAl(110)", "about": "Part of a network of reactions for the thermal atomic layer deposition of RhAl on itself. The slab was cut from the crystal at rev-vdW-DF2's lattice (a = 2.990 Å), and is 6.4 Å thick, with its lowest 50% of atoms held and Al and Rh outermost. In rev-vdW-DF2 it had the lowest surface energy of 8 endings of 5 low-index faces that aren't polar, each in its smallest cell, at chemical potentials midway between those of the film's equilibria with its two neighbouring solids. In rev-vdW-DF2's tests of this slab with Cl, CO and an adatom, a finer k-mesh than the energies' moved an energy of adsorption by up to 0.04 eV (2.3%), a wider cell (where the site was the same) by 0.009 eV (0.5%), and more held layers by 0.06 eV (3.7%), where the percentages are of those energies' mean size.", "method": "Plane-wave PAW DFT in our DFT code. rev-vdW-DF2 made the structures and vibrations, from starts that learned potentials proposed, and r²SCAN+rVV10, optB88-vdW and RPBE are single points on those structures. optB88-vdW is close kin to rev-vdW-DF2, so their agreement shows little, and RPBE has no dispersion, so it binds large fragments too weakly. A star marks what is adsorbed. Each fragment is alone in its cell on a clean face, where a film that grows is crowded and rough. Energies are electronic, with no zero-point energy unless they say so. The slab is Al32Rh32, with its lowest 32 atoms held, in a cell of 1.01 nm² by 22.5 Å, with a dipole correction. Its k-mesh is 2×2 shifted for structures and 3×3 for energies, which are extrapolated from a Gaussian smearing of 0.2 eV. Each energy had a search for lower electronic states. rev-vdW-DF2's also tested for a magnet, and the other methods have spin only where it found one. Wavenumbers are with the slab held still, so by the reduced mass the stretch of a bond to one of its atoms is too low, by up to about half where that atom is much the lighter. Reactants and products are each at their lowest found, and apart, from runs that aren't among those timed here. Atoms count as bonded within 1.22 times the sum of their covalent radii plus 0.1 Å, and hollows of different stacking aren't told apart.", "search": "The learned potential PET-MAD began 18 scans and 40 guesses with the bonds half made, and refined the lowest, which it also tried at 24 other places. Another learned potential climbed from 32 copies of the lowest tops. DFT tried 2 of the lowest paths, and a lower one may exist. Moves between sites and conformers are taken to be faster than the step. One calculator jumped between all these structures, which is the likely cause of any warning on its trajectory's energy.", "known_errors": ["Against 15 barriers of small molecules on Ru, Rh, Ir and NiAl, derived from measurements (three are those of functionals that match molecular beams, one of them RPBE), the mean absolute error was 0.41 eV (46% of the mean size) in rev-vdW-DF2, 0.50 (55%) in r²SCAN+rVV10, 0.35 (39%) in optB88-vdW and 0.16 (18%) in RPBE. On average rev-vdW-DF2 put the 7 from the gas 0.56 eV (77%) too low, the 5 splittings on the surface 0.29 eV (31%) too low and the 3 recombinations 0.28 eV (22%) too high. In rev-vdW-DF2, 29 differences between them of over 0.2 eV (0.87 on average) were 58% off, and 86% had the right sign. So rev-vdW-DF2 missed our pass mark (0.2 eV and 25%, with differences under 50% off and 85% right in sign). RPBE met it. Trends between faces are barely tested. No measured case had a halogen, a precursor or a large ligand, or was on Mo or a silicide.", "A random 162 steps were searched again on PET-MAD alone, about three times as hard and from another seed. In rev-vdW-DF2 its top was over 0.1 eV lower (about 14% of a typical barrier) in 24, and that much higher in 11. Only 10 of the lower ones were converged saddles that lead to the products, and those were at most 0.5 eV lower.", "As a test of the program alone, VASP made r²SCAN+rVV10 single points on the same structures for 1099 steps of smaller fragments without spin. Its barriers differed from our DFT code's by a mean 0.004 eV (0.6% of their mean size), and by at most 0.03."], "outcome": "The top is a saddle that was converged on DFT's forces, with a negative curvature along its mode. DFT relaxations from its two sides gave the structures before and after it. Those could stop at 0.05 eV/Å, so either may be a shelf and no true minimum.", "top_above_the_reactants_eV": {"rev-vdW-DF2": 0.97, "r²SCAN+rVV10": 0.95, "optB88-vdW": 1.02, "RPBE": 0.93, "range": "0.09 eV, 9% of their mean size (0.07 eV without RPBE)"}, "reaction_energy_eV": {"rev-vdW-DF2": 0.03, "r²SCAN+rVV10": -0.12, "optB88-vdW": 0.08, "RPBE": -0.06, "range": "0.20 eV, of values near zero (0.20 eV without RPBE)", "signs": "differ"}, "rates": {"about": "By transition-state theory, at kT/h over the highest in free energy of the top and the two sides, with no tunnelling, diffusion or count of equivalent paths. Where two fragments meet, a constant is per site, and is to be multiplied by both coverages. The adsorbate's atoms vibrate harmonically on a rigid slab, with imaginary modes and those under 50 cm⁻¹ raised to that, which understates the entropy of what is loosely bound.", "°C": [200, 300, 400], "forward": {"rev-vdW-DF2_zero_point_change_to_the_top_eV": -0.08, "rev-vdW-DF2_prefactor_over_the_top_at_300_°C_per_s": "1.4e+13", "log10_rate_constant_per_s": {"rev-vdW-DF2": [3.6, 5.4, 6.6], "r²SCAN+rVV10": [3.8, 5.5, 6.7], "optB88-vdW": [3.1, 4.9, 6.2], "RPBE": [4.0, 5.7, 6.9], "range": [0.9, 0.8, 0.7], "range_without_RPBE": [0.7, 0.6, 0.5]}}, "backward": {"rev-vdW-DF2_zero_point_change_to_the_top_eV": -0.03, "rev-vdW-DF2_prefactor_over_the_top_at_300_°C_per_s": "9.3e+12", "log10_rate_constant_per_s": {"rev-vdW-DF2": [3.2, 5.0, 6.2], "r²SCAN+rVV10": [1.8, 3.8, 5.2], "optB88-vdW": [3.3, 5.0, 6.2], "RPBE": [2.7, 4.5, 5.8], "range": [1.5, 1.2, 1.0], "range_without_RPBE": [1.5, 1.2, 1.0]}}}, "in_rev-vdW-DF2": {"apart": {"CHCHCHCHCH*": "C to 1 Al and 1 Rh (×2); C to 1 Rh (×2); C to 1 Al and 2 Rh", "C2H2*": "C to 2 Al and 1 Rh (×2)", "CHCHCH*": "C to 1 Al and 1 Rh; C to 1 Rh; C to 1 Al and 2 Rh"}, "along_the_path": {"before": {"eV_against_the_top_on_the_structures_mesh": -0.17, "parting_C5–C7_Å": 1.54, "bonded": "C to 1 Al and 1 Rh (×3); C to 2 Al and 1 Rh"}, "top": {"eV_against_the_top_on_the_structures_mesh": 0.0, "parting_C5–C7_Å": 1.92, "bonded": "C to 1 Al and 1 Rh (×2); C to 2 Al and 1 Rh (×2)"}, "after": {"eV_against_the_top_on_the_structures_mesh": -0.78, "parting_C5–C7_Å": 3.79, "bonded": "C to 1 Al and 1 Rh (×2); C to 1 Al; C to 2 Al and 1 Rh (×2)"}}, "at_the_top": {"bonds_to_the_slab_Å": {"C1–Rh(s)": [2.1], "C1–Al(s)": [2.25], "C5–Rh(s)": [2.19], "C5–Al(s)": [2.2], "C7–Al(s)": [2.12, 2.5], "C7–Rh(s)": [2.19], "C9–Al(s)": [2.09, 2.3], "C9–Rh(s)": [2.13]}, "own_bonds_Å": {"C1–C3": 1.38, "C3–C5": 1.45, "C5–C7": 1.92, "C7–C9": 1.48}, "bader_charge_e": -2.04, "bader_charges_e": {"C1": -0.52, "C3": -0.07, "C5": -0.43, "C7": -0.43, "C9": -0.8}, "work_function_eV": {"clean": 5.05, "with_it": 4.32}, "d_band_centre_of_the_bonded_atoms_when_clean_eV": -1.61, "largest_move_of_a_slab_atom_Å": 0.14, "wavenumbers_cm-1": "394i 154 181 225 290 298 351 401 424 447 536 627 696 748 843 872 905 967 1009 1058 1111 1152 1189 1258 1398 2960 2984 3022 3029 3062", "structure_Å": "C1 0.00 0.00 1.66; H2 -0.20 0.84 2.33; C3 0.69 -1.04 2.26; H4 0.94 -0.94 3.32; C5 1.07 -2.29 1.63; H6 1.72 -2.91 2.26; C7 -0.26 -3.66 1.48; H8 0.00 -4.17 2.41; C9 -1.68 -3.25 1.38; H10 -2.16 -2.99 2.33; Al(s) 1.55 0.13 0.04; Rh(s) -1.08 0.18 -0.13; Al(s) -0.24 -2.28 -0.13; Rh(s) 2.35 -2.38 -0.15; Al(s) -1.94 -4.83 0.04; Rh(s) 0.69 -4.76 -0.16; Rh(s) -2.82 -2.30 -0.15"}}, "run_times": ["a search for a fragment's poses with the learned potential PET-MAD (74 atoms): 306 s on 16 vCPUs (AMD EPYC).", "a search for a step's saddles with the learned potential PET-MAD (74 atoms): 597 s on 16 vCPUs (Intel Xeon).", "rev-vdW-DF2 search for a saddle and its ends in our DFT code, with the learned potential PET-MAD choosing the steps (74 atoms): 368 s on 16 vCPUs (AMD EPYC).", "rev-vdW-DF2 relaxation of a slab in our DFT code (64 atoms): 21 s on 16 vCPUs (AMD EPYC).", "rev-vdW-DF2 single point on a slab in our DFT code, with a search for lower electronic states, 3 runs (64 to 74 atoms): 12 to 139 s each on 16 vCPUs (AMD EPYC).", "r²SCAN+rVV10 single point on a slab in our DFT code, with a search for lower electronic states, 2 runs (64 to 74 atoms): 55 to 220 s each on 16 vCPUs (AMD EPYC, Intel Xeon).", "optB88-vdW single point on a slab in our DFT code, with a search for lower electronic states, 2 runs (64 to 74 atoms): 19 to 71 s each on 16 vCPUs (AMD EPYC, Intel Xeon).", "RPBE single point on a slab in our DFT code, with a search for lower electronic states, 2 runs (64 to 74 atoms): 16 to 33 s each on 16 vCPUs (AMD EPYC, Intel Xeon).", "searches for saddles and their ends with a learned potential, and not DFT (74 atoms): 14 s on one shared H100.", "rev-vdW-DF2 force constants of an adsorbate by finite differences in our DFT code, 2 runs (74 atoms): 270 to 342 s each on 16 vCPUs (AMD EPYC, Intel Xeon)."]}